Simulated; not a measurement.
{"formula": "Ag3BiTe3", "space_group": "R-3", "property": "surface energy and band edges", "of": {"face": "(1 0 -1 0)", "termination": "Ag3BiTe3, with Ag3BiTe3 at 2.23 Å beneath it as cut"}, "method": {"name": "r²SCAN+rVV10 on a slab, with HSE06 for the band edges that are marked so", "program": "dft", "known_error": "In our tests on ten faces, ionisation energies were on average 0.4 eV off in HSE06 and 0.8 in r²SCAN, and up to 1.1 and 1.7 too low (MgO), and seven faces' affinities 0.3 and 0.4 eV off on average, and up to 0.9 and 1.2; the surface energy is untested."}, "notes": ["The slab is bare and stoichiometric. A learned potential (PET-OMat) chose its cut and starting positions, from which r²SCAN+rVV10 relaxed it, with its middle held. A reconstruction may have been missed.", "The remaining notes are on the crystal's structure and ground state.", "The ground state's two gaps alone don't show whether spin–orbit coupling has inverted the bands.", "r²SCAN+rVV10 puts Cu's and Ag's filled d levels too high, so such a compound's gap is typically 0.6 to 1.1 eV too narrow, and can close.", "With spin–orbit coupling a gap in r²SCAN+rVV10 is usually too narrow, unless the bands are inverted, so it needn't be nearer the real one than the gap without."], "caution": "Some of these results are doubtful; see the notes after them.", "structure": {"cell": {"a": 7.717, "c": 22.679}, "sites": [["Ag", "18f", 0.0085, 0.3693, 0.3658], ["Bi", "6c", 0, 0, 0.1681], ["Te", "18f", 0.0005, 0.685, 0.4256]], "relaxed_in": "r²SCAN+rVV10", "starting_structure": "a calculated one from the Alexandria database", "slab": {"atoms": 112, "thickness_A": 17.8, "surface_cell": {"a": 7.72, "b": 22.68, "gamma": 90.0}}}, "values": {"surface_energy_J_per_m2": 0.44, "ionisation_energy_eV": 5.14, "electron_affinity_eV": 4.16, "ionisation_energy_hse06_eV": 5.31, "electron_affinity_hse06_eV": 4.04, "gap_at_face_eV": 0.99, "tensile_surface_stress_averaged_over_directions_N_per_m": 0.2, "outer_atoms_move_out_from_slab_middle_A": {"Ag": {"least": -1.84, "greatest": -0.37}, "Te": {"least": -0.01, "greatest": 1.05}, "Bi": {"least": -0.41, "greatest": -0.19}}}, "ground_state": {"method": "r²SCAN+rVV10", "program": "dft", "energy_above_hull_meV_per_atom": 35, "magnetic_order": "none"}, "notes_on_the_results": {"notes": ["Relaxing forms new Ag–Te bonds of 2.79 Å in place of severed ones.", "It moves Ag atoms by up to 3.3 Å, so the values are of a face that has rearranged, and may no longer end as it was cut.", "The cut breaks 6.9 Ag–Te (2.82 to 3.02 Å) and 4.6 Bi–Te (3.12 to 3.16 Å) bonds per nm², besides 3.4 Ag–Ag (2.91 to 3.13 Å) contacts, for the two new faces together.", "The values leave out spin–orbit coupling, which takes the crystal's gap from 0.99 to 0.54 eV, and can move both band edges. If it inverts the bands, the real face may have states that cross the gap."]}, "run_times": {"this_property": ["The learned potential PET-OMat, first guess at the structure, which DFT may not use (14 atoms): 12 s on 4 vCPUs (Intel Xeon).", "The learned potential PET-OMat, screening and relaxations of candidate slabs, 3 runs (at most 128 atoms): from 1.8 min (1 face) to 9.4 min (14 faces) on 16 vCPUs (AMD EPYC), summing to 15 min.", "r²SCAN+rVV10 relaxation in a fixed cell, 7 runs (cell with vacuum): from 64 s (42 atoms, 4 k-points, 13 steps) to 6.8 min (112 atoms, 3 k-points, 11 steps) on 16 vCPUs, summing to 21 min.", "r²SCAN+rVV10 relaxation in a fixed cell (28 atoms, 6 k-points, cell with vacuum, 12 steps): 2.0 min on 4 vCPUs (AMD EPYC 9R45).", "r²SCAN+rVV10 single point, 9 runs (cell with vacuum): from 14 s (28 atoms, 4 k-points) to 4.2 min (112 atoms, 8 k-points) on 16 vCPUs (Intel Xeon), summing to 19 min.", "r²SCAN+rVV10 single point, 4 runs: from 14 s (14 atoms, 36 k-points) to 64 s (14 atoms, 128 k-points) on 4 vCPUs, summing to 2.9 min.", "r²SCAN+rVV10 single point with band energies, 4 runs (cell with vacuum): from 1.9 min (42 atoms, 9 k-points, bands at 20 k-points) to 9.3 min (112 atoms, 8 k-points, bands at 11 k-points) on 16 vCPUs (Intel Xeon), summing to 25 min.", "r²SCAN+rVV10 single point with band energies, 2 runs (14 atoms, bands at 1 k-point): 11 s (25 k-points) and 19 s (50 k-points) on 4 vCPUs (Intel Xeon).", "HSE06 single point with band energies (14 atoms, 50 k-points, bands at 7 k-points): 66 s on 16 vCPUs (Intel Xeon).", "HSE06 single point, 2 runs (cell with vacuum): 93 s (28 atoms, 4 k-points) and 9.2 min (70 atoms, 3 k-points) on 16 vCPUs (Intel Xeon).", "Together these used 25 vCPU-hours.", "These runs were for 4 cuts of its faces together."]}}